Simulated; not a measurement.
{"fragment": "SiI", "formula": "SiI", "covered_by": "Si*, 12 in the cell, or 7.9 a nm²", "face": "TaSi₂(10-12)", "about": "Part of a network of reactions for the thermal atomic layer deposition of TaSi2 on itself. The slab was cut from the crystal at rev-vdW-DF2's lattice (a = 4.800, c = 6.586 Å), and is 7.6 Å thick, with its lowest 52% of atoms held and Si outermost. In rev-vdW-DF2 it had the lowest surface energy of 24 endings of 6 low-index faces that aren't polar, each in its smallest cell, at chemical potentials midway between those of the film's equilibria with its two neighbouring solids. In rev-vdW-DF2's tests of this slab with Cl, CO and an adatom, a finer k-mesh than the energies' moved an energy of adsorption by up to 0.009 eV (0.6%), a wider cell (where the site was the same) by 0.01 eV (0.7%), and more held layers by 0.06 eV (3.8%), where the percentages are of those energies' mean size.", "method": "Plane-wave PAW DFT in our DFT code. rev-vdW-DF2 made the structures and vibrations, from starts that learned potentials proposed, and r²SCAN+rVV10, optB88-vdW and RPBE are single points on those structures. optB88-vdW is close kin to rev-vdW-DF2, so their agreement shows little. RPBE has no dispersion, so it binds large fragments too weakly, to the slab and to each other. A star marks what is adsorbed. Energies are electronic, with no zero-point energy unless they say so. PET-MAD ran with D3 dispersion. The slab is Ta27Si60, with its lowest 45 atoms held, in a cell of 1.53 nm² by 25 Å, with a dipole correction. Its k-mesh is 2×2 shifted for structures and 3×3 shifted for energies, which are extrapolated from a Gaussian smearing of 0.2 eV. Each energy had a search for lower electronic states. rev-vdW-DF2's also tested for a magnet, and the other methods have spin only where it found one. In a bond or a structure the slab's atoms are marked (s) and the layer's (l), and z is from the slab's highest atom under the layer alone. Atoms count as bonded within 1.22 times the sum of their covalent radii plus 0.1 Å, and hollows of different stacking aren't told apart. Wavenumbers are with the slab held still, so by the reduced mass the stretch of a bond to one of its atoms is too low, by up to about half where that atom is much the lighter. The layer is held still too, so the stretch of a heavy atom's bond to one of its light atoms can be several times too low. The layer serves as the surface. Its atoms stay near their places in the lowest arrangement found in which all touch the slab, and none of the slab's moves by over about 1.8 Å. Each energy is taken against that layer alone. Whatever the equation names is added to the whole layer. Whether such a layer would form, or last at a process's temperature, isn't tested here.", "the_layer_alone_in_rev-vdW-DF2": {"copies_by_their_bonds": {"Si to 2 Si and 2 Ta": 6, "Si to 2 Si and 1 Ta": 3, "Si to 3 Si and 1 Ta": 3}, "contacts_of_bonding_length_between_copies": {"Si–Si": 12}}, "known_errors": ["Against 9 binding energies of H, O and small molecules on Ru, Rh and Ir, derived from measurements, the mean absolute error was 0.33 eV (29% of the mean size) in rev-vdW-DF2, 0.49 (43%) in r²SCAN+rVV10, 0.33 (29%) in optB88-vdW and 0.29 (25%) in RPBE. In rev-vdW-DF2, all of them were too strong. RPBE's error is mostly that of NH₃ and two alkanes, which it binds too weakly or not at all. In rev-vdW-DF2, 7 differences between them of over 0.2 eV (0.61 on average) were 25% off, and 100% had the right sign. So rev-vdW-DF2 missed our pass mark (0.2 eV and 25%, with differences under 50% off and 85% right in sign). Trends between faces are barely tested. No measured case had a halogen, a precursor or a large ligand, or was on Mo or a compound.", "That check is of clean faces. Among spectators only two values were checked, water's binding among O on Ru and CO's barrier to burning among O on Rh (with 0.44 of a layer, against the measured 0.5), and the mean absolute error was 0.18 eV (20% of the mean size) in rev-vdW-DF2, 0.33 (37%) in r²SCAN+rVV10, 0.18 (21%) in optB88-vdW and 0.27 (30%) in RPBE. These are too few for a pass.", "A lower arrangement may exist. A fragment that is no step's reactant has seldom had such a start.", "Of 161 random states and tops on covered faces, a search twice as long from another seed found one lower by over 0.1 eV for 29 (18%), by 1.12 eV at most, and only a higher one for 25. It found one for 1 of the 2 that had none.", "In 14 random cases with no spin in the narrower cells, VASP's r²SCAN+rVV10 gave the saddles' heights over their two ends within 0.008 eV of this program's on average (1.0% of their mean size), and 0.04 eV at worst."], "search": "The learned potential PET-MAD relaxed 40 starts, and then 16 changes to the lowest. Another learned potential relaxed the lowest again, with more starts. DFT relaxed 5 of the proposed structures.", "reaction": "SiH4(g) + HI(g) → SiI* + 2.5 H2(g)", "its_energy_eV": {"covered": {"rev-vdW-DF2": -1.28, "r²SCAN+rVV10": -1.4, "optB88-vdW": -1.3, "RPBE": -0.84, "range": "0.56 eV, 46% of their mean size (0.12 eV without RPBE)", "signs": "agree"}, "clean": {"rev-vdW-DF2": -1.69, "r²SCAN+rVV10": -1.7, "optB88-vdW": -1.56, "RPBE": -1.11}}, "rise_from_the_clean_face_eV": {"rev-vdW-DF2": 0.41, "r²SCAN+rVV10": 0.3, "optB88-vdW": 0.27, "RPBE": 0.27, "range": "0.14 eV, 45% of their mean size (0.14 eV without RPBE)", "signs": "agree"}, "in_rev-vdW-DF2": {"bonded": "Si to 3 Si", "bonded_on_the_clean_face": "Si to 2 Si and 2 Ta", "bonds_to_the_slab_Å": {"Si1–Si(l)": [2.29, 2.36], "Si1–Si(s)": [2.38]}, "own_bonds_Å": {"Si1–I2": 2.47}, "bader_charge_e": 0.03, "bader_charges_e": {"Si1": 0.48, "I2": -0.45}, "work_function_eV": {"the_layer_alone": 4.83, "with_it": 4.86}, "wavenumbers_cm-1": "22 25 102 280 308 431", "structure_Å": "Si1 0.00 0.00 1.97; I2 -0.28 0.30 4.40; Si(s) -1.08 1.05 0.13; Si(l) 2.01 -0.09 0.73; Si(l) -0.67 -1.85 0.79"}, "doubts": ["Some of these results are doubtful; see the notes after them."], "notes_on_the_results": {"doubts": ["SiI* moves distant atoms of the slab or the layer by up to 0.43 Å, so its energy may include a change of the face itself."]}, "run_times": ["a search for a fragment's layers with the learned potential PET-MAD (120 atoms): 3,167 s on 16 vCPUs (AMD EPYC).", "anneals by molecular dynamics, and relaxations with a learned potential, and not DFT (99 atoms): 112 s on one shared H100.", "relaxations with a learned potential, and not DFT, 2 runs (99 to 101 atoms): 1 to 8 s each on one shared H100.", "rev-vdW-DF2 relaxation of a slab in our DFT code, 10 runs (99 to 101 atoms): 76 to 157 s each on 16 vCPUs (AMD EPYC, Intel Xeon).", "rev-vdW-DF2 single point on a slab in our DFT code, with a search for lower electronic states, 5 runs (99 to 101 atoms): 78 to 609 s each on 16 vCPUs (AMD EPYC, Intel Xeon).", "a search for a fragment's poses with the learned potential PET-MAD (101 atoms): 220 s on 16 vCPUs (Intel Xeon).", "r²SCAN+rVV10 single point on a slab in our DFT code, with a search for lower electronic states, 2 runs (99 to 101 atoms): 207 to 214 s each on 16 vCPUs (AMD EPYC).", "optB88-vdW single point on a slab in our DFT code, with a search for lower electronic states, 2 runs (99 to 101 atoms): 121 to 158 s each on 16 vCPUs (AMD EPYC, Intel Xeon).", "RPBE single point on a slab in our DFT code, with a search for lower electronic states, 2 runs (99 to 101 atoms): 75 to 112 s each on 16 vCPUs (Intel Xeon).", "rev-vdW-DF2 force constants of an adsorbate by finite differences in our DFT code (101 atoms): 311 s on 16 vCPUs (Intel Xeon)."]}